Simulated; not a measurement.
{"material": "amorphous Ho₀.₇Mg₀.₃O₁.₃₅ on Si₃Ge", "family": "amorphous insulators on silicon, germanium and other cubic channels", "design": {"channel": "Si3Ge", "host": "Ho", "guest": "Mg", "share": 0.3, "nitrogen": 0}, "what": "one periodic stack of amorphous Ho₀.₇Mg₀.₃O₁.₃₅ and Si₃Ge(001), with two interfaces", "formula": "Ho36Mg15Ge24O85Si64", "method": "A stack is periodic, with two abrupt interfaces on Si₃Ge(001), and has no native oxide, interlayer, hydrogen or fixed charge. The insulator has just enough extra anions to take the electrons of the faces' cut bonds. The channel is an unstrained, ordered cell of eight atoms, and not a random alloy. The insulator was melted and quenched between the faces by the learned potential PET-MAD, with every mass set to 25 u, under restraints that keep the channel whole, its back bonds free of anions, the anions apart and the film unpolarised. Then r²SCAN relaxed it for up to about eight steps at one k-point, with the channel's inner planes held, and lined up the two sides by the potentials at their atoms. The insulator's edges are medians over 6 cells of the glass alone, which PET-MAD quenched and r²SCAN relaxed. They are from PBE0 with 1/ε∞ of exact exchange, in one snapshot of PET-MAD's zero-point and 300 K vibrations. The channel's edges are HSE06's at r²SCAN's lattice, with the valence edge raised as spin–orbit coupling raises r²SCAN's. The code is our DFT code, but for the channel's lattice and spin–orbit shift and the glass's ε∞, which are VASP's.", "check_against_measurements": {"summary": "This method failed its check, against internal photoemission from one group on 12 channels and photoemission from seven groups on silicon. Between channels, a change in the insulator's conduction edge over the channel's valence edge was 0.68 eV off (root mean square), where 0.5 was allowed and predicting no change gives 0.70. A change of insulator was 0.69 eV off for electrons, against 0.64, and 0.87 for holes, against 0.92. Without silica, both were about twice as far off as predicting no change. Against internal photoemission, the conduction edges of insulators other than silica lay 0.5 eV too low on silicon, on average, and 0.5 eV too high on germanium. Barriers for holes were 0.7 eV too high on average, and Al₂O₃'s and HfO₂'s on silicon 0.9 to 2.3 eV too high. Nine of the alloy channels weren't compared, SiGe among them. The channel's gap, which the barrier for electrons subtracts, is unchecked, as are the density, the permittivity and the bonds.", "properties": {}}, "known_limit": "Where our DFT code holds a lanthanide's 4f shell in the core, it uses pslibrary's PAW files with an added f projector. That projector was set by agreement with VASP, so a repeat in VASP isn't wholly independent.", "caveats": ["The potential feels no long-range field, and it sets where the ions near the interface end up, and so the interface's dipole. Melting eight pairs again in r²SCAN moved their mean barriers by up to 0.7 eV, and the standard errors leave that out.", "A stack has a gap if r²SCAN gives it over 0.3 eV at its one k-point. The others are averaged in, and the mean is unsound if they are the majority.", "The learned potential treated Ho as Y. DFT has Ho with its 4f shell in the core, so the edges leave out any 4f levels.", "By our own rule, a cell is partly crystallised if its cations' strongest Bragg peak is over half a perfect crystal's. Glassy ones have 0.15 to 0.4 of it, and some lie between.", "The hybrid's gaps of these glasses can miss those of real films by about 2 eV either way. Silica's is 9.9 eV against a measured 8.9 (Afanas'ev and Stesmans, 2000)."], "this_stack": {"electron_barrier_ev": 1.339, "hole_barrier_ev": 3.288, "r2scan_gap_at_one_k_point_ev": 1.25}, "mean_of_all_stacks": {"electron_barrier_ev": 1.825, "hole_barrier_ev": 2.802, "percent_with_a_gap": 90.0}, "partly_crystallised": false, "strongest_bragg_peak_of_the_cations": 0.285, "mean_atom_of_the_channel_faces": {"bonds_to_insulator_anions": 2.125, "bonds_to_insulator_cations": 0.062, "bonds_along_the_face": 0.0, "share_with_under_four_bonds": 0.0}, "largest_force_left_ev_angstrom": 0.234, "quench_ps": 13.8, "structure_from_learned_potential": {"lattice_angstrom": [[10.99, 0.0, 0.0], [0.0, 10.99, 0.0], [0.0, 0.0, 32.148]], "sites_fractional": [["Si", 0.9872, 0.9829, 0.4248], ["Si", 0.285, 0.2879, 0.4359], ["Si", 0.9884, 0.4849, 0.4274], ["Si", 0.2744, 0.7738, 0.4247], ["Si", 0.4683, 0.9849, 0.4315], ["Si", 0.7708, 0.2721, 0.4246], ["Si", 0.4955, 0.49, 0.4285], ["Si", 0.7788, 0.775, 0.4329], ["Ge", 0.1352, 0.375, 0.3885], ["Si", 0.3741, 0.1345, 0.3893], ["Ge", 0.1274, 0.8744, 0.3831], ["Si", 0.3872, 0.631, 0.3856], ["Ge", 0.622, 0.3733, 0.3842], ["Si", 0.8792, 0.1269, 0.3849], ["Ge", 0.6233, 0.8758, 0.3911], ["Si", 0.8802, 0.6327, 0.3878], ["Si", 0.0053, 0.2517, 0.343], ["Ge", 0.2528, 0.0085, 0.3425], ["Si", 0.001, 0.7489, 0.3417], ["Ge", 0.2548, 0.5064, 0.3431], ["Si", 0.4988, 0.2467, 0.3423], ["Ge", 0.7482, 0.0016, 0.3435], ["Si", 0.5062, 0.7531, 0.3426], ["Ge", 0.7525, 0.5051, 0.343], ["Si", 0.1236, 0.1264, 0.2991], ["Si", 0.3764, 0.3736, 0.2991], ["Si", 0.1236, 0.6264, 0.2991], ["Si", 0.3764, 0.8736, 0.2991], ["Si", 0.6236, 0.1264, 0.2991], ["Si", 0.8764, 0.3736, 0.2991], ["Si", 0.6236, 0.6264, 0.2991], ["Si", 0.8764, 0.8736, 0.2991], ["Si", 0.9986, 0.0014, 0.2573], ["Si", 0.2514, 0.2486, 0.2573], ["Si", 0.9986, 0.5014, 0.2573], ["Si", 0.2514, 0.7486, 0.2573], ["Si", 0.4986, 0.0014, 0.2573], ["Si", 0.7514, 0.2486, 0.2573], ["Si", 0.4986, 0.5014, 0.2573], ["Si", 0.7514, 0.7486, 0.2573], ["Ge", 0.1236, 0.3736, 0.2146], ["Si", 0.3764, 0.1264, 0.2146], ["Ge", 0.1236, 0.8736, 0.2146], ["Si", 0.3764, 0.6264, 0.2146], ["Ge", 0.6236, 0.3736, 0.2146], ["Si", 0.8764, 0.1264, 0.2146], ["Ge", 0.6236, 0.8736, 0.2146], ["Si", 0.8764, 0.6264, 0.2146], ["Si", 0.9986, 0.2486, 0.1709], ["Ge", 0.2514, 0.0014, 0.1709], ["Si", 0.9986, 0.7486, 0.1709], ["Ge", 0.2514, 0.5014, 0.1709], ["Si", 0.4986, 0.2486, 0.1709], ["Ge", 0.7514, 0.0014, 0.1709], ["Si", 0.4986, 0.7486, 0.1709], ["Ge", 0.7514, 0.5014, 0.1709], ["Si", 0.1236, 0.1264, 0.1282], ["Si", 0.3764, 0.3736, 0.1282], ["Si", 0.1236, 0.6264, 0.1282], ["Si", 0.3764, 0.8736, 0.1282], ["Si", 0.6236, 0.1264, 0.1282], ["Si", 0.8764, 0.3736, 0.1282], ["Si", 0.6236, 0.6264, 0.1282], ["Si", 0.8764, 0.8736, 0.1282], ["Si", 0.995, 0.0094, 0.0858], ["Si", 0.2532, 0.2488, 0.0852], ["Si", 0.0046, 0.4968, 0.0872], ["Si", 0.2509, 0.7487, 0.0853], ["Si", 0.499, 0.0036, 0.0843], ["Si", 0.7538, 0.2521, 0.0827], ["Si", 0.5022, 0.4979, 0.0868], ["Si", 0.7479, 0.7528, 0.088], ["Ge", 0.099, 0.3447, 0.0444], ["Si", 0.3887, 0.1367, 0.0391], ["Ge", 0.1215, 0.8828, 0.0455], ["Si", 0.3721, 0.6155, 0.0437], ["Ge", 0.6048, 0.3584, 0.0409], ["Si", 0.8921, 0.1368, 0.036], ["Ge", 0.6206, 0.871, 0.0426], ["Si", 0.8811, 0.6328, 0.0492], ["Si", 0.0076, 0.1787, 0.9704], ["Ge", 0.2406, 0.0194, 0.0005], ["Si", 0.9814, 0.7707, 0.0059], ["Ge", 0.2472, 0.4625, 0.0056], ["Si", 0.4473, 0.2401, 0.9751], ["Ge", 0.7677, 0.985, 0.9995], ["Si", 0.5101, 0.7232, 0.0022], ["Ge", 0.7352, 0.5212, 0.0104], ["O", 0.7525, 0.8379, 0.6725], ["O", 0.921, 0.2026, 0.8334], ["Ho", 0.674, 0.4549, 0.8323], ["Ho", 0.3638, 0.8556, 0.6743], ["Mg", 0.0073, 0.8591, 0.7578], ["O", 0.2798, 0.7892, 0.5528], ["Mg", 0.6557, 0.6157, 0.5107], ["O", 0.5517, 0.5941, 0.5579], ["Ho", 0.2559, 0.1407, 0.6335], ["O", 0.4626, 0.7666, 0.9556], ["O", 0.7542, 0.5308, 0.6401], ["Mg", 0.6827, 0.4072, 0.9316], ["O", 0.6249, 0.0766, 0.8725], ["O", 0.5093, 0.7957, 0.6268], ["O", 0.8767, 0.3806, 0.4338], ["O", 0.0065, 0.7126, 0.5462], ["O", 0.2445, 0.3466, 0.7858], ["O", 0.0558, 0.1602, 0.6259], ["O", 0.5759, 0.5442, 0.4645], ["Mg", 0.2876, 0.7733, 0.9299], ["Ho", 0.1387, 0.6511, 0.8539], ["O", 0.1765, 0.4996, 0.9575], ["Ho", 0.3503, 0.4561, 0.6733], ["O", 0.351, 0.3546, 0.8742], ["Ho", 0.1203, 0.8426, 0.5922], ["O", 0.4346, 0.0448, 0.6729], ["O", 0.7792, 0.4, 0.7744], ["Mg", 0.9159, 0.1121, 0.5802], ["O", 0.3946, 0.976, 0.8646], ["O", 0.3896, 0.3926, 0.4447], ["O", 0.0017, 0.3076, 0.9457], ["O", 0.7016, 0.029, 0.9514], ["Mg", 0.9295, 0.8193, 0.6799], ["Ho", 0.5291, 0.0348, 0.8143], ["O", 0.0094, 0.7015, 0.7211], ["O", 0.7806, 0.6109, 0.8273], ["O", 0.0543, 0.7176, 0.9656], ["O", 0.6039, 0.8477, 0.8019], ["O", 0.5087, 0.527, 0.6418], ["O", 0.2829, 0.1185, 0.5556], ["O", 0.2063, 0.7053, 0.4614], ["O", 0.6211, 0.6302, 0.9862], ["O", 0.5514, 0.2984, 0.5515], ["O", 0.7829, 0.5057, 0.5457], ["Ho", 0.6264, 0.4488, 0.5908], ["Ho", 0.9918, 0.871, 0.9175], ["O", 0.2413, 0.2536, 0.4827], ["O", 0.0607, 0.5522, 0.7953], ["Ho", 0.8699, 0.6047, 0.7668], ["O", 0.2802, 0.7326, 0.8049], ["O", 0.1651, 0.8762, 0.8833], ["Ho", 0.2067, 0.3254, 0.9189], ["O", 0.0268, 0.9796, 0.5553], ["Mg", 0.1034, 0.6211, 0.667], ["Ho", 0.8663, 0.6403, 0.592], ["Ho", 0.0662, 0.3535, 0.8202], ["O", 0.2266, 0.9432, 0.6349], ["Ho", 0.473, 0.7001, 0.778], ["Mg", 0.4147, 0.4183, 0.7731], ["O", 0.3633, 0.882, 0.4468], ["Ho", 0.6941, 0.888, 0.7389], ["O", 0.1574, 0.4815, 0.7004], ["Ho", 0.3797, 0.9573, 0.5315], ["O", 0.7512, 0.7393, 0.481], ["O", 0.1563, 0.1442, 0.9723], ["O", 0.4974, 0.2457, 0.8153], ["O", 0.2236, 0.8486, 0.7261], ["Ho", 0.9912, 0.5336, 0.9345], ["Ho", 0.7725, 0.8011, 0.8434], ["Mg", 0.3149, 0.2228, 0.8231], ["Ho", 0.5204, 0.2533, 0.8851], ["O", 0.346, 0.3517, 0.9754], ["O", 0.4994, 0.3535, 0.7188], ["Ho", 0.6231, 0.6822, 0.6687], ["O", 0.893, 0.9593, 0.8653], ["O", 0.5751, 0.5081, 0.8967], ["Ho", 0.5403, 0.9498, 0.9187], ["Ho", 0.9233, 0.1331, 0.6725], ["O", 0.9561, 0.0756, 0.9379], ["Ho", 0.193, 0.6446, 0.7489], ["O", 0.8475, 0.8101, 0.7766], ["O", 0.0187, 0.502, 0.4775], ["O", 0.8829, 0.8846, 0.4437], ["O", 0.258, 0.204, 0.7029], ["O", 0.5014, 0.0402, 0.4774], ["Mg", 0.1562, 0.3272, 0.7303], ["Ho", 0.3932, 0.6546, 0.5907], ["Mg", 0.0348, 0.0605, 0.8405], ["O", 0.7847, 0.0378, 0.5405], ["Ho", 0.1557, 0.6176, 0.5155], ["O", 0.7993, 0.2602, 0.7027], ["O", 0.1777, 0.1666, 0.8635], ["Ho", 0.8729, 0.3775, 0.5062], ["O", 0.2836, 0.9379, 0.9548], ["O", 0.3356, 0.3243, 0.6183], ["O", 0.5345, 0.0038, 0.5631], ["O", 0.6525, 0.0784, 0.757], ["O", 0.9672, 0.2476, 0.5403], ["O", 0.9661, 0.6939, 0.8875], ["Ho", 0.8304, 0.21, 0.7683], ["Ho", 0.6697, 0.9354, 0.6078], ["Mg", 0.4125, 0.5227, 0.8702], ["O", 0.8012, 0.0766, 0.6258], ["O", 0.0282, 0.223, 0.7528], ["O", 0.0497, 0.034, 0.4661], ["O", 0.3011, 0.6425, 0.8907], ["O", 0.9752, 0.9732, 0.7115], ["O", 0.8048, 0.4995, 0.9595], ["Ho", 0.3531, 0.3253, 0.5512], ["O", 0.8802, 0.8627, 0.9829], ["Ho", 0.4607, 0.1571, 0.724], ["O", 0.7382, 0.2457, 0.4735], ["Mg", 0.2635, 0.0378, 0.9027], ["Mg", 0.2588, 0.902, 0.8272], ["Ho", 0.811, 0.1338, 0.8917], ["Mg", 0.5942, 0.6622, 0.9246], ["Ho", 0.6885, 0.4183, 0.7053], ["O", 0.2827, 0.5118, 0.5508], ["O", 0.7187, 0.3141, 0.8816], ["O", 0.5235, 0.7959, 0.7189], ["O", 0.1045, 0.9592, 0.7972], ["Ho", 0.1772, 0.042, 0.7397], ["O", 0.0014, 0.7276, 0.6339], ["O", 0.771, 0.7955, 0.5739], ["O", 0.0898, 0.4541, 0.8781], ["Ho", 0.111, 0.1339, 0.5185], ["O", 0.3995, 0.1534, 0.9342], ["O", 0.5733, 0.2866, 0.9538], ["O", 0.3739, 0.5674, 0.7376], ["Ho", 0.8785, 0.8746, 0.5215], ["O", 0.2715, 0.6546, 0.6475], ["O", 0.7019, 0.6052, 0.7283], ["O", 0.6474, 0.8032, 0.8959], ["O", 0.351, 0.0677, 0.778], ["Ho", 0.6288, 0.1356, 0.5209], ["O", 0.4959, 0.528, 0.8136]]}, "structure_after_r2scan": {"lattice_angstrom": [[10.99, 0.0, 0.0], [0.0, 10.99, 0.0], [0.0, 0.0, 32.148]], "sites_fractional": [["Si", 0.9812, 0.9797, 0.4264], ["Si", 0.2809, 0.2828, 0.4345], ["Si", 0.984, 0.4807, 0.4258], ["Si", 0.2751, 0.7735, 0.425], ["Si", 0.4686, 0.985, 0.4317], ["Si", 0.767, 0.2688, 0.4246], ["Si", 0.4865, 0.489, 0.4282], ["Si", 0.7738, 0.769, 0.4333], ["Ge", 0.1323, 0.3724, 0.3878], ["Si", 0.375, 0.1334, 0.3892], ["Ge", 0.125, 0.8745, 0.3848], ["Si", 0.384, 0.631, 0.3851], ["Ge", 0.618, 0.3726, 0.385], ["Si", 0.8779, 0.1254, 0.3855], ["Ge", 0.6204, 0.8725, 0.3918], ["Si", 0.8777, 0.6314, 0.3878], ["Si", 0.0031, 0.2499, 0.3426], ["Ge", 0.2521, 0.0071, 0.3427], ["Si", 0.0003, 0.7488, 0.3418], ["Ge", 0.2531, 0.5051, 0.3426], ["Si", 0.4982, 0.2462, 0.3418], ["Ge", 0.7472, 0.999, 0.3436], ["Si", 0.5044, 0.7518, 0.3421], ["Ge", 0.7511, 0.5029, 0.343], ["Si", 0.1236, 0.1264, 0.2991], ["Si", 0.3764, 0.3736, 0.2991], ["Si", 0.1236, 0.6264, 0.2991], ["Si", 0.3764, 0.8736, 0.2991], ["Si", 0.6236, 0.1264, 0.2991], ["Si", 0.8764, 0.3736, 0.2991], ["Si", 0.6236, 0.6264, 0.2991], ["Si", 0.8764, 0.8736, 0.2991], ["Si", 0.9986, 0.0014, 0.2573], ["Si", 0.2514, 0.2486, 0.2573], ["Si", 0.9986, 0.5014, 0.2573], ["Si", 0.2514, 0.7486, 0.2573], ["Si", 0.4986, 0.0014, 0.2573], ["Si", 0.7514, 0.2486, 0.2573], ["Si", 0.4986, 0.5014, 0.2573], ["Si", 0.7514, 0.7486, 0.2573], ["Ge", 0.1236, 0.3736, 0.2146], ["Si", 0.3764, 0.1264, 0.2146], ["Ge", 0.1236, 0.8736, 0.2146], ["Si", 0.3764, 0.6264, 0.2146], ["Ge", 0.6236, 0.3736, 0.2146], ["Si", 0.8764, 0.1264, 0.2146], ["Ge", 0.6236, 0.8736, 0.2146], ["Si", 0.8764, 0.6264, 0.2146], ["Si", 0.9986, 0.2486, 0.1709], ["Ge", 0.2514, 0.0014, 0.1709], ["Si", 0.9986, 0.7486, 0.1709], ["Ge", 0.2514, 0.5014, 0.1709], ["Si", 0.4986, 0.2486, 0.1709], ["Ge", 0.7514, 0.0014, 0.1709], ["Si", 0.4986, 0.7486, 0.1709], ["Ge", 0.7514, 0.5014, 0.1709], ["Si", 0.1236, 0.1264, 0.1282], ["Si", 0.3764, 0.3736, 0.1282], ["Si", 0.1236, 0.6264, 0.1282], ["Si", 0.3764, 0.8736, 0.1282], ["Si", 0.6236, 0.1264, 0.1282], ["Si", 0.8764, 0.3736, 0.1282], ["Si", 0.6236, 0.6264, 0.1282], ["Si", 0.8764, 0.8736, 0.1282], ["Si", 0.9933, 0.009, 0.0854], ["Si", 0.251, 0.2484, 0.0851], ["Si", 0.003, 0.4968, 0.0872], ["Si", 0.2502, 0.7467, 0.0857], ["Si", 0.4967, 0.0029, 0.0837], ["Si", 0.7527, 0.2515, 0.0824], ["Si", 0.5019, 0.4948, 0.087], ["Si", 0.7492, 0.7498, 0.0869], ["Ge", 0.0866, 0.3352, 0.0455], ["Si", 0.3772, 0.1297, 0.037], ["Ge", 0.1149, 0.875, 0.0462], ["Si", 0.3619, 0.6043, 0.0444], ["Ge", 0.5988, 0.3512, 0.0405], ["Si", 0.8844, 0.131, 0.0344], ["Ge", 0.6114, 0.8618, 0.043], ["Si", 0.8788, 0.6253, 0.046], ["Si", 0.9849, 0.1612, 0.9664], ["Ge", 0.2276, 0.004, 0.9979], ["Si", 0.9789, 0.7691, 0.0039], ["Ge", 0.2301, 0.453, 0.0055], ["Si", 0.4188, 0.2284, 0.972], ["Ge", 0.7486, 0.9762, 0.9977], ["Si", 0.5013, 0.7107, 0.0047], ["Ge", 0.7268, 0.5106, 0.0093], ["O", 0.7403, 0.8276, 0.6717], ["O", 0.8865, 0.1757, 0.8328], ["Ho", 0.6383, 0.4613, 0.8338], ["Ho", 0.3753, 0.8231, 0.6713], ["Mg", 0.9493, 0.8646, 0.7599], ["O", 0.2889, 0.7957, 0.5558], ["Mg", 0.6559, 0.6034, 0.5101], ["O", 0.5541, 0.5745, 0.5594], ["Ho", 0.2181, 0.138, 0.6339], ["O", 0.4433, 0.7493, 0.9592], ["O", 0.7682, 0.5438, 0.6275], ["Mg", 0.6521, 0.3944, 0.9299], ["O", 0.5778, 0.0628, 0.8732], ["O", 0.5137, 0.772, 0.6232], ["O", 0.8721, 0.3782, 0.4336], ["O", 0.0233, 0.7189, 0.5431], ["O", 0.2049, 0.3179, 0.7832], ["O", 0.0303, 0.1684, 0.6313], ["O", 0.5619, 0.5443, 0.4654], ["Mg", 0.2449, 0.7335, 0.9434], ["Ho", 0.1016, 0.6148, 0.8535], ["O", 0.1599, 0.498, 0.9576], ["Ho", 0.3487, 0.4448, 0.6762], ["O", 0.3284, 0.3683, 0.8762], ["Ho", 0.1246, 0.8395, 0.5929], ["O", 0.4753, 0.9847, 0.6928], ["O", 0.7177, 0.3796, 0.7772], ["Mg", 0.9133, 0.1085, 0.5836], ["O", 0.3484, 0.9593, 0.8646], ["O", 0.3795, 0.3924, 0.4443], ["O", 0.9916, 0.2977, 0.9475], ["O", 0.6721, 0.0023, 0.9494], ["Mg", 0.9185, 0.7992, 0.6792], ["Ho", 0.4843, 0.011, 0.8168], ["O", 0.9815, 0.7052, 0.7285], ["O", 0.7483, 0.6135, 0.8255], ["O", 0.0596, 0.7278, 0.9633], ["O", 0.5445, 0.8331, 0.7951], ["O", 0.5369, 0.4737, 0.6513], ["O", 0.2769, 0.116, 0.558], ["O", 0.215, 0.7041, 0.4634], ["O", 0.6153, 0.624, 0.9866], ["O", 0.5486, 0.2848, 0.5553], ["O", 0.7857, 0.4964, 0.541], ["Ho", 0.6401, 0.4359, 0.591], ["Ho", 0.9456, 0.855, 0.9138], ["O", 0.2349, 0.2401, 0.4805], ["O", 0.0188, 0.5219, 0.794], ["Ho", 0.8397, 0.6011, 0.7656], ["O", 0.2227, 0.7065, 0.8054], ["O", 0.099, 0.9115, 0.8786], ["Ho", 0.1865, 0.3146, 0.9164], ["O", 0.0315, 0.9801, 0.56], ["Mg", 0.117, 0.5896, 0.6551], ["Ho", 0.8765, 0.6373, 0.5838], ["Ho", 0.0315, 0.3217, 0.8188], ["O", 0.2237, 0.9365, 0.6425], ["Ho", 0.4109, 0.691, 0.772], ["Mg", 0.3765, 0.395, 0.779], ["O", 0.3623, 0.8835, 0.4466], ["Ho", 0.6321, 0.8867, 0.731], ["O", 0.1391, 0.4594, 0.6949], ["Ho", 0.3806, 0.9607, 0.5319], ["O", 0.7519, 0.7333, 0.4819], ["O", 0.1302, 0.1108, 0.9652], ["O", 0.4415, 0.2219, 0.8124], ["O", 0.254, 0.7927, 0.7261], ["Ho", 0.9723, 0.5123, 0.9359], ["Ho", 0.709, 0.8006, 0.8356], ["Mg", 0.2666, 0.1785, 0.815], ["Ho", 0.4813, 0.2447, 0.881], ["O", 0.3205, 0.3413, 0.9743], ["O", 0.4577, 0.3308, 0.7233], ["Ho", 0.6378, 0.6551, 0.6639], ["O", 0.8393, 0.9364, 0.8623], ["O", 0.5519, 0.5095, 0.8973], ["Ho", 0.4898, 0.9349, 0.9199], ["Ho", 0.9012, 0.1252, 0.6788], ["O", 0.9171, 0.0715, 0.9329], ["Ho", 0.1479, 0.6103, 0.7487], ["O", 0.7885, 0.8094, 0.7708], ["O", 0.0186, 0.4954, 0.4762], ["O", 0.8742, 0.8815, 0.4426], ["O", 0.2332, 0.1578, 0.7026], ["O", 0.5028, 0.0379, 0.4784], ["Mg", 0.1269, 0.2975, 0.7271], ["Ho", 0.3926, 0.6479, 0.5849], ["Mg", 0.0046, 0.034, 0.8419], ["O", 0.7894, 0.0373, 0.5401], ["Ho", 0.154, 0.6044, 0.5123], ["O", 0.7477, 0.2272, 0.7044], ["O", 0.1442, 0.1687, 0.8606], ["Ho", 0.8772, 0.367, 0.5045], ["O", 0.2764, 0.919, 0.9525], ["O", 0.317, 0.3116, 0.6218], ["O", 0.5367, 0.9957, 0.5636], ["O", 0.6159, 0.0682, 0.7646], ["O", 0.9715, 0.2437, 0.5419], ["O", 0.9489, 0.6681, 0.8913], ["Ho", 0.7826, 0.198, 0.772], ["Ho", 0.6737, 0.9194, 0.6074], ["Mg", 0.3857, 0.5344, 0.8723], ["O", 0.7974, 0.0601, 0.6276], ["O", 0.9724, 0.232, 0.7494], ["O", 0.0311, 0.0157, 0.4723], ["O", 0.2613, 0.6488, 0.891], ["O", 0.9746, 0.9563, 0.7071], ["O", 0.7847, 0.4782, 0.9572], ["Ho", 0.3528, 0.3157, 0.5567], ["O", 0.8704, 0.855, 0.9819], ["Ho", 0.4348, 0.1365, 0.7313], ["O", 0.738, 0.2406, 0.4741], ["Mg", 0.2202, 0.0273, 0.9037], ["Mg", 0.2121, 0.8765, 0.8302], ["Ho", 0.7657, 0.1136, 0.8889], ["Mg", 0.5753, 0.6593, 0.926], ["Ho", 0.6448, 0.3883, 0.7102], ["O", 0.279, 0.5029, 0.5508], ["O", 0.6783, 0.3018, 0.8774], ["O", 0.5128, 0.7349, 0.7138], ["O", 0.0755, 0.9462, 0.7916], ["Ho", 0.1736, 0.9742, 0.7312], ["O", 0.0095, 0.7133, 0.6325], ["O", 0.7837, 0.7962, 0.571], ["O", 0.0587, 0.4318, 0.8779], ["Ho", 0.1091, 0.129, 0.5187], ["O", 0.3611, 0.1499, 0.9305], ["O", 0.5442, 0.2702, 0.9499], ["O", 0.3332, 0.5358, 0.7398], ["Ho", 0.889, 0.8811, 0.5191], ["O", 0.2871, 0.6276, 0.6431], ["O", 0.7191, 0.5651, 0.7171], ["O", 0.5938, 0.7956, 0.8904], ["O", 0.3164, 0.0351, 0.777], ["Ho", 0.6302, 0.1298, 0.522], ["O", 0.4609, 0.5271, 0.8133]]}, "definitions": "The barrier for holes is the channel's valence edge less the insulator's, and that for electrons is the insulator's conduction edge less the channel's. By our own rule, the glass's valence edge passes over one filled level for every 20 anions, which in oxides usually puts it 0.2 to 0.7 eV under the highest, and with nitrogen can put it further. Its conduction edge passes over up to as many empty levels that are spread over fewer than ten atoms.", "run_times": ["r²SCAN and HSE06 on the channel's crystal in our DFT code (8 atoms): 120 s on 16 vCPUs (Intel Xeon).", "melt, quench and vibrations of the glass with PET-MAD, 6 runs (101 atoms): 1,040 to 2,885 s each on 4 vCPUs (AMD EPYC, Intel Xeon).", "r²SCAN relaxation of the glass in our DFT code, 6 runs (101 atoms): 132 to 506 s each on 16 vCPUs (AMD EPYC, Intel Xeon).", "levels of the glass in our DFT code, once with HSE06 and twice with dielectric-dependent PBE0, 6 runs (101 atoms): 210 to 585 s each on 16 vCPUs (AMD EPYC, Intel Xeon).", "melt and quench of the insulator on the channel with PET-MAD, 10 runs (224 atoms): 573 to 1,198 s each on 16 vCPUs (AMD EPYC, Intel Xeon).", "r²SCAN relaxation of the stack in our DFT code, 10 runs (224 atoms): 198 to 534 s each on 16 vCPUs (AMD EPYC, Intel Xeon)."]}